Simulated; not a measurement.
{"formula": "Cu2GeS3", "space_group": "Cc", "property": "the elastic constants, and the bulk, shear and Young's moduli, in HSE06+D3", "method": {"name": "small strains in HSE06, starting from the crystal as relaxed in HSE06+D3", "program": "dft", "run_in": "HSE06+D3", "as_run": ["The DFT code strained the relaxed crystal in HSE06+D3. Its stresses are corrected for a coarse k-mesh by runs of r²SCAN+rVV10."], "in_general": "The crystal is relaxed in HSE06, with D3 dispersion if its ground state is in HSE06+D3 or has layers, chains or molecules, and strained slightly along each independent direction, in its magnetic order. Each cell's atoms are relaxed on a coarse k-mesh, and r²SCAN's change of stress on a fine one corrects for that, except in magnetic, correlated or nearly gapless insulators. The moduli are Hill's means at 0 K. The DFT code relaxes the crystal and each strained cell's atoms, and gives the stresses. Our own scripts combine them and fit the constants."}, "notes": ["The DFT code strained the relaxed crystal in HSE06+D3. Its stresses are corrected for a coarse k-mesh by runs of r²SCAN+rVV10."], "values": {"bulk_modulus_in_HSE06+D3_in_GPa": 86, "shear_modulus_in_HSE06+D3_in_GPa": 36, "Young's_modulus_in_HSE06+D3_in_GPa": 94}, "structure": {"cell": {"a": 6.365, "b": 11.164, "c": 6.354, "beta": 108.6}, "sites": [["Cu", "4a", 0, 0.0867, 0], ["Cu", "4a", 0.0037, 0.2535, 0.4999], ["Ge", "4a", 0.0225, 0.4136, 0.0206], ["S", "4a", 0.3827, 0.0795, 0.1388], ["S", "4a", 0.3811, 0.2442, 0.6242], ["S", "4a", 0.3824, 0.416, 0.1216]], "relaxed_in": "HSE06+D3", "starting_structure": "a calculated one from the Materials Project"}, "notes_on_the_results": {"notes": ["Elastic constants in GPa (atoms relaxed under strains of about 1%, x along a and y in the plane of a and b): C₁₁ = 144, C₁₂ = 59.9, C₁₃ = 51.9, C₂₂ = 149, C₂₃ = 52.8, C₃₃ = 150, C₄₄ = 30.9, C₅₅ = 30.5, C₆₆ = 40.0, C₁₅ = 13.2, C₂₅ = −14.3, C₃₅ = −0.8, C₄₆ = −12.8.", "A polycrystal, by Hill's mean: bulk modulus 85.7 GPa, shear modulus 35.9 GPa, Young's modulus 94.5 GPa, Poisson's ratio 0.32.", "Held at the hybrid's lattice and not its own, and with its atoms relaxed, r²SCAN+rVV10 gives a bulk modulus of 91.3 GPa and a shear modulus of 36.9 GPa."]}, "run_times": {"this_calculation": ["r²SCAN+rVV10 relaxation in a fixed cell for the elastic constants, 9 runs (12 atoms, 294 k-points, 5 steps): 38 s to 2.1 min each on 16 vCPUs, summing to 11 min.", "HSE06+D3 relaxation in a fixed cell for the elastic constants, 8 runs (12 atoms, 36 k-points, 4 steps): 21 to 60 s each on 16 vCPUs, summing to 4.1 min.", "r²SCAN+rVV10 single point for the elastic constants, 8 runs (12 atoms, 36 k-points): 18 to 21 s each on 4 vCPUs (AMD EPYC), summing to 2.6 min.", "r²SCAN+rVV10 single point for the elastic constants, 8 runs (12 atoms, 294 k-points): 9 to 24 s each on 16 vCPUs, summing to 1.8 min.", "Together these used 4.8 vCPU-hours."]}}